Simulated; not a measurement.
{"series": "added X (18.6 per nm², or 10 for each (1×1) cell of the unreconstructed face), on bare 4H-SiC(11-20)", "what_changes": "the halogen X", "about": "These values are gathered from the members' own records, and the series may have further members that aren't given here. A pair of members is compared in the methods that have both. The methods disagree on it if two put it in opposite orders, each by more than any stated margin, and it's otherwise too close to tell if one is within that margin. Signs are counted likewise. A percentage is null where the mean size is within the margin. Agreement between methods doesn't show that they're right.", "quantities": [{"quantity": "the mean energy of 1/2 X₂(g) → X(surface), in eV", "methods_and_checks": ["r²SCAN+rVV10, on the lowest structures that a search on learned potentials and DFT's relaxations found. A mean or a change counts from the starting surface. RPBE, rev-vdW-DF2 and HSE06 are single points on the r²SCAN+rVV10 structures and lattice, and of those only rev-vdW-DF2 has dispersion. The cell keeps the untreated lattice, so a modified layer can be strained. Energies have no zero-point, thermal or spin–orbit terms, and none is a barrier. Against measurements, r²SCAN+rVV10 overbound atoms on metals by a mean 12% of their bonds (28% for halogens), where RPBE erred by 5%, and its shifts of levels were off by 38%. Both missed our marks. No binding energy was checked on a semiconductor."], "members": [{"member": "F", "note": "Back bonds broken in the cell: 16. Added atoms that lie beneath a neighbour: 0. Atoms other than H, N, O, S and halogens that lie over 1.2 Å from the starting places that they best match: 4 C (up to 3.0 Å) and 4 Si (up to 2.9 Å; 2 lifted by over 1.5 Å, and at most 2.6). With so many moved, another matching of the atoms could give far fewer broken and new bonds. New bonds among the surface's own atoms: 6 C–Si and 6 C–C.", "r²SCAN+rVV10": -4.25, "RPBE": -3.73, "rev-vdW-DF2": -4.01, "HSE06": -4.09}, {"member": "Cl", "note": "Back bonds broken in the cell: 15. Added atoms that lie beneath a neighbour: 1. Atoms other than H, N, O, S and halogens that lie over 1.2 Å from the starting places that they best match: 4 C (up to 5.2 Å; 2 lifted by over 1.5 Å, and at most 2.8) and 3 Si (up to 5.7 Å; 3 lifted by over 1.5 Å, and at most 4.5). New bonds among the surface's own atoms: 3 C–Si and 4 C–C.", "r²SCAN+rVV10": -1.66, "RPBE": -1.15, "rev-vdW-DF2": -1.53, "HSE06": -1.4}, {"member": "Br", "note": "Back bonds broken in the cell: 15. Added atoms that lie beneath a neighbour: 2. Atoms other than H, N, O, S and halogens that lie over 1.2 Å from the starting places that they best match: 5 C (up to 7.1 Å; 4 lifted by over 1.5 Å, and at most 4.6) and 3 Si (up to 7.0 Å; 3 lifted by over 1.5 Å, and at most 6.2). With so many moved, another matching of the atoms could give far fewer broken and new bonds. New bonds among the surface's own atoms: 4 C–C and 2 C–Si.", "r²SCAN+rVV10": -1.11, "RPBE": -0.63, "rev-vdW-DF2": -1.01, "HSE06": -0.86}], "agreement": {"margin": 0.03, "all methods": {"on_each_member's_sign": {"agree": 3, "disagree": 0}, "on_each_pair's_order": {"agree": 3, "disagree": 0}}, "RPBE against r²SCAN+rVV10": {"on_each_member's_sign": {"agree": 3, "disagree": 0}, "on_each_pair's_order": {"agree": 3, "disagree": 0}, "mean_difference": 0.503, "mean_absolute_difference_as_percent_of_the_mean_size": 21.5, "mean_absolute_difference_in_changes_between_members_as_percent_of_their_mean_size": 1.3}, "rev-vdW-DF2 against r²SCAN+rVV10": {"on_each_member's_sign": {"agree": 3, "disagree": 0}, "on_each_pair's_order": {"agree": 3, "disagree": 0}, "mean_difference": 0.157, "mean_absolute_difference_as_percent_of_the_mean_size": 6.7, "mean_absolute_difference_in_changes_between_members_as_percent_of_their_mean_size": 4.5}, "HSE06 against r²SCAN+rVV10": {"on_each_member's_sign": {"agree": 3, "disagree": 0}, "on_each_pair's_order": {"agree": 3, "disagree": 0}, "mean_difference": 0.223, "mean_absolute_difference_as_percent_of_the_mean_size": 9.5, "mean_absolute_difference_in_changes_between_members_as_percent_of_their_mean_size": 3.2}}}, {"quantity": "the rise of the vacuum level over the slab's inside, in eV", "methods_and_checks": ["r²SCAN+rVV10, on the lowest structures that a search on learned potentials and DFT's relaxations found. A mean or a change counts from the starting surface. RPBE, rev-vdW-DF2 and HSE06 are single points on the r²SCAN+rVV10 structures and lattice, and of those only rev-vdW-DF2 has dispersion. The cell keeps the untreated lattice, so a modified layer can be strained. Energies have no zero-point, thermal or spin–orbit terms, and none is a barrier. Against measurements, r²SCAN+rVV10 overbound atoms on metals by a mean 12% of their bonds (28% for halogens), where RPBE erred by 5%, and its shifts of levels were off by 38%. Both missed our marks. No binding energy was checked on a semiconductor. A rebuilt layer's shift of levels depends on the structure that its search ended in, which all the methods share. In 76 such layers a second search moved it by a mean 22% (0.24 eV) in r²SCAN+rVV10, and by up to 2 eV, with a change of sign. It moved 78 plain overlayers' shifts by a mean 4%, and seven of those by 0.05 to 0.5 eV."], "members": [{"member": "F", "r²SCAN+rVV10": 1.58, "RPBE": 1.54, "rev-vdW-DF2": 1.51, "HSE06": 1.78}, {"member": "Cl", "r²SCAN+rVV10": 0.28, "RPBE": 0.3, "rev-vdW-DF2": 0.21, "HSE06": 0.39}, {"member": "Br", "r²SCAN+rVV10": -0.36, "RPBE": -0.35, "rev-vdW-DF2": -0.42, "HSE06": -0.3}], "agreement": {"margin": 0.03, "all methods": {"on_each_member's_sign": {"agree": 3, "disagree": 0}, "on_each_pair's_order": {"agree": 3, "disagree": 0}}, "RPBE against r²SCAN+rVV10": {"on_each_member's_sign": {"agree": 3, "disagree": 0}, "on_each_pair's_order": {"agree": 3, "disagree": 0}, "mean_difference": -0.00333, "mean_absolute_difference_as_percent_of_the_mean_size": 3.2, "mean_absolute_difference_in_changes_between_members_as_percent_of_their_mean_size": 3.1}, "rev-vdW-DF2 against r²SCAN+rVV10": {"on_each_member's_sign": {"agree": 3, "disagree": 0}, "on_each_pair's_order": {"agree": 3, "disagree": 0}, "mean_difference": -0.0667, "mean_absolute_difference_as_percent_of_the_mean_size": 9.0, "mean_absolute_difference_in_changes_between_members_as_percent_of_their_mean_size": 0.5}, "HSE06 against r²SCAN+rVV10": {"on_each_member's_sign": {"agree": 3, "disagree": 0}, "on_each_pair's_order": {"agree": 3, "disagree": 0}, "mean_difference": 0.123, "mean_absolute_difference_as_percent_of_the_mean_size": 16.7, "mean_absolute_difference_in_changes_between_members_as_percent_of_their_mean_size": 7.2}}}, {"quantity": "the energy to take off SiX₃(g), in eV", "methods_and_checks": ["r²SCAN+rVV10. Each value is one local removal from the lowest structure that a search found, with ligands from within 5 Å. What stays behind was only relaxed, so a value is an upper bound, and can jump by several eV between members with the atom that was within reach and how well its hole heals. All the methods share those structures, so their agreement doesn't make such a jump a trend in etching. None has been checked against a measurement. RPBE, rev-vdW-DF2 and HSE06 are single points on the r²SCAN+rVV10 structures and lattice, and of those only rev-vdW-DF2 has dispersion. The cell keeps the untreated lattice, so a modified layer can be strained. Energies have no zero-point, thermal or spin–orbit terms, and none is a barrier."], "members": [{"member": "F", "note": "Bonds cut: 1 C–Si. It had 3 of its 3 ligands already.", "r²SCAN+rVV10": 3.43, "RPBE": 2.46, "rev-vdW-DF2": 3.33, "HSE06": 3.08}, {"member": "Cl", "note": "Bonds cut: 1 C–Si. It had 3 of its 3 ligands already.", "r²SCAN+rVV10": 1.54, "RPBE": -0.05, "rev-vdW-DF2": 1.55, "HSE06": 0.93}, {"member": "Br", "note": "Bonds cut: 1 C–Si. It had 3 of its 3 ligands already. With the rest in its lowest known form it would be 1.97 eV in r²SCAN+rVV10.", "r²SCAN+rVV10": 2.72, "RPBE": 1.03, "rev-vdW-DF2": 2.73, "HSE06": 1.95}], "agreement": {"margin": 0.03, "all methods": {"on_each_member's_sign": {"agree": 2, "disagree": 1}, "on_each_pair's_order": {"agree": 3, "disagree": 0}}, "RPBE against r²SCAN+rVV10": {"on_each_member's_sign": {"agree": 2, "disagree": 1}, "on_each_pair's_order": {"agree": 3, "disagree": 0}, "mean_difference": -1.42, "mean_absolute_difference_as_percent_of_the_mean_size": 55.3, "mean_absolute_difference_in_changes_between_members_as_percent_of_their_mean_size": 38.1}, "rev-vdW-DF2 against r²SCAN+rVV10": {"on_each_member's_sign": {"agree": 3, "disagree": 0}, "on_each_pair's_order": {"agree": 3, "disagree": 0}, "mean_difference": -0.0267, "mean_absolute_difference_as_percent_of_the_mean_size": 1.6, "mean_absolute_difference_in_changes_between_members_as_percent_of_their_mean_size": 5.8}, "HSE06 against r²SCAN+rVV10": {"on_each_member's_sign": {"agree": 3, "disagree": 0}, "on_each_pair's_order": {"agree": 3, "disagree": 0}, "mean_difference": -0.577, "mean_absolute_difference_as_percent_of_the_mean_size": 22.5, "mean_absolute_difference_in_changes_between_members_as_percent_of_their_mean_size": 22.2}}}, {"quantity": "the energy to take off SiX₄(g), in eV", "methods_and_checks": ["r²SCAN+rVV10. Each value is one local removal from the lowest structure that a search found, with ligands from within 5 Å. What stays behind was only relaxed, so a value is an upper bound, and can jump by several eV between members with the atom that was within reach and how well its hole heals. All the methods share those structures, so their agreement doesn't make such a jump a trend in etching. None has been checked against a measurement. RPBE, rev-vdW-DF2 and HSE06 are single points on the r²SCAN+rVV10 structures and lattice, and of those only rev-vdW-DF2 has dispersion. The cell keeps the untreated lattice, so a modified layer can be strained. Energies have no zero-point, thermal or spin–orbit terms, and none is a barrier."], "members": [{"member": "F", "note": "Bonds cut: 1 C–Si and 1 Si–F. It had 3 of its 4 ligands, and took 1 from other atoms.", "r²SCAN+rVV10": 1.16, "RPBE": 0.07, "rev-vdW-DF2": 1.01, "HSE06": 0.57}, {"member": "Cl", "note": "Bonds cut: 1 C–Si and 1 C–Cl. It had 3 of its 4 ligands, and took 1 from other atoms.", "r²SCAN+rVV10": -0.07, "RPBE": -1.61, "rev-vdW-DF2": 0.08, "HSE06": -1.01}, {"member": "Br", "note": "Bonds cut: 1 C–Si and 1 C–Br. It had 3 of its 4 ligands, and took 1 from other atoms.", "r²SCAN+rVV10": -0.29, "RPBE": -2.09, "rev-vdW-DF2": -0.17, "HSE06": -1.39}], "agreement": {"margin": 0.03, "all methods": {"on_each_member's_sign": {"agree": 2, "disagree": 1}, "on_each_pair's_order": {"agree": 3, "disagree": 0}}, "RPBE against r²SCAN+rVV10": {"on_each_member's_sign": {"agree": 3, "disagree": 0}, "on_each_pair's_order": {"agree": 3, "disagree": 0}, "mean_difference": -1.48, "mean_absolute_difference_as_percent_of_the_mean_size": 291.4, "mean_absolute_difference_in_changes_between_members_as_percent_of_their_mean_size": 49.0}, "rev-vdW-DF2 against r²SCAN+rVV10": {"on_each_member's_sign": {"agree": 2, "disagree": 1}, "on_each_pair's_order": {"agree": 3, "disagree": 0}, "mean_difference": 0.04, "mean_absolute_difference_as_percent_of_the_mean_size": 27.6, "mean_absolute_difference_in_changes_between_members_as_percent_of_their_mean_size": 20.7}, "HSE06 against r²SCAN+rVV10": {"on_each_member's_sign": {"agree": 3, "disagree": 0}, "on_each_pair's_order": {"agree": 3, "disagree": 0}, "mean_difference": -0.877, "mean_absolute_difference_as_percent_of_the_mean_size": 173.0, "mean_absolute_difference_in_changes_between_members_as_percent_of_their_mean_size": 35.2}}}, {"quantity": "the energy to take off CX₄(g), in eV", "methods_and_checks": ["r²SCAN+rVV10. Each value is one local removal from the lowest structure that a search found, with ligands from within 5 Å. What stays behind was only relaxed, so a value is an upper bound, and can jump by several eV between members with the atom that was within reach and how well its hole heals. All the methods share those structures, so their agreement doesn't make such a jump a trend in etching. None has been checked against a measurement. RPBE, rev-vdW-DF2 and HSE06 are single points on the r²SCAN+rVV10 structures and lattice, and of those only rev-vdW-DF2 has dispersion. The cell keeps the untreated lattice, so a modified layer can be strained. Energies have no zero-point, thermal or spin–orbit terms, and none is a barrier."], "members": [{"member": "F", "note": "Bonds cut: 2 C–C, 1 C–Si and 4 Si–F. It had none of its 4 ligands, and took 4 from other atoms.", "r²SCAN+rVV10": 6.84, "RPBE": 5.25, "rev-vdW-DF2": 6.27, "HSE06": 5.84}, {"member": "Cl", "note": "Bonds cut: 1 C–Si, 1 C–C, 1 C–Cl and 2 Si–Cl. It had 1 of its 4 ligands, and took 3 from other atoms. Its own record lists a doubt.", "r²SCAN+rVV10": 3.61, "RPBE": 0.75, "rev-vdW-DF2": 3.28, "HSE06": 2.27}, {"member": "Br", "note": "Bonds cut: 1 C–Si, 1 C–C and 3 Si–Br. It had 1 of its 4 ligands, and took 3 from other atoms.", "r²SCAN+rVV10": 5.93, "RPBE": 3.48, "rev-vdW-DF2": 5.24, "HSE06": 4.74}], "agreement": {"margin": 0.03, "all methods": {"on_each_member's_sign": {"agree": 3, "disagree": 0}, "on_each_pair's_order": {"agree": 3, "disagree": 0}}, "RPBE against r²SCAN+rVV10": {"on_each_member's_sign": {"agree": 3, "disagree": 0}, "on_each_pair's_order": {"agree": 3, "disagree": 0}, "mean_difference": -2.3, "mean_absolute_difference_as_percent_of_the_mean_size": 42.1, "mean_absolute_difference_in_changes_between_members_as_percent_of_their_mean_size": 39.3}, "rev-vdW-DF2 against r²SCAN+rVV10": {"on_each_member's_sign": {"agree": 3, "disagree": 0}, "on_each_pair's_order": {"agree": 3, "disagree": 0}, "mean_difference": -0.53, "mean_absolute_difference_as_percent_of_the_mean_size": 9.7, "mean_absolute_difference_in_changes_between_members_as_percent_of_their_mean_size": 11.1}, "HSE06 against r²SCAN+rVV10": {"on_each_member's_sign": {"agree": 3, "disagree": 0}, "on_each_pair's_order": {"agree": 3, "disagree": 0}, "mean_difference": -1.18, "mean_absolute_difference_as_percent_of_the_mean_size": 21.6, "mean_absolute_difference_in_changes_between_members_as_percent_of_their_mean_size": 10.5}}}]}